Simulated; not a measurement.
{"formula": "BaGeSi3O9", "space_group": "P-6c2", "property": "point defect", "of": {"defect": "Si vacancy"}, "method": {"name": "r²SCAN supercell at one k-point, searched from several starting structures in PBEsol, corrected for its size, and set against HSE06's band edges", "program": "VASP 6.6.1, with our DFT code for the band edges and the permittivity, and pydefect 0.10.1 for the correction", "known_error": "This sort of defect wasn't checked systematically, but donors' levels deeper than 0.1 eV were 0.4 eV from measured ones on average, and anion vacancies' 0.6 eV; formation energies were 0.5 eV off for Schottky and Frenkel pairs, nearly all in halides, and a like calculation of neutral oxygen vacancies was 0.8 eV off."}, "notes": ["Charges from +2 to −4 were calculated, in a supercell of 84 atoms whose images lie 9.6 Å apart. There, at one mean-value k-point, away from Γ, VASP relaxed 55 defect structures with PBEsol, and then, with r²SCAN, the best at each charge that the defect held. A relaxation stops, often at its first step in the second functional, once it is predicted to gain under 4 meV more in the first or 8 meV in the second, and that gain is counted. One that runs out of steps may have up to 50 meV left. The size correction (after Kumagai and Oba) uses a static permittivity of 7.6 to 8.5 by axis.", "Each charge's spin was chosen at a k-point that splits degenerate levels, and in PBEsol unless another came close there, so a higher one may be the true one. Only the nearest neighbours are listed, so longer bonds may be left out.", "The remaining notes are on the crystal's structure and ground state.", "The gap in r²SCAN is typically 20 to 30% too narrow, by our tests."], "caution": "Some of these results are doubtful; see the notes after them.", "values": {"stable_charges": null, "transition_levels": null, "formation_energy_with_fermi_level_at_valence_band_top_eV": null, "formation_energy_with_fermi_level_in_mid_gap_eV": null}, "structure": {"cell": {"a": 6.599, "c": 9.572}, "sites": [["Ba", "2a", 0, 0, 0], ["Ge", "2c", "1/3", "2/3", 0], ["Si", "6k", 0.4529, 0.039, 0.25], ["O", "6k", 0.4075, 0.2635, 0.25], ["O", "12l", 0.1013, 0.4281, 0.1097]], "relaxed_in": "r²SCAN", "starting_structure": "a calculated one from the Materials Cloud three-dimensional crystals database, as copied in the data set Massive Atomic Diversity"}, "ground_state": {"method": "r²SCAN", "program": "our DFT code", "energy_above_hull_meV_per_atom": 0, "magnetic_order": "none"}, "notes_on_the_results": {"notes": ["The band edges are HSE06's, by our DFT code, 6.0 eV apart. Aligned by the mean electrostatic potential, HSE06's valence-band top lies 0.86 eV below r²SCAN's, and its conduction-band bottom 0.33 eV above r²SCAN's, whose gap is 4.80 eV with the supercell's settings. Unless it is said below, a deep level stays put while those edges move, so its depth changes by that edge's shift.", "The defect's levels aren't settled, since at a charge of +2 and −2 a run didn't finish or didn't settle.", "The study goes on without counting those runs of the defect, so none of the numbers below is settled. As the Fermi level rises through the gap, the defect's charge goes from +2 to +1, then 0, then −1, then −2, then −3, then −4. (+2/+1) lies 1.21 eV above the valence-band top and 4.79 eV below the conduction-band bottom. (+1/0) lies 1.43 eV above the valence-band top and 4.57 eV below the conduction-band bottom. (0/−1) lies 2.35 eV above the valence-band top and 3.65 eV below the conduction-band bottom. (−1/−2) lies 3.00 eV above the valence-band top and 3.00 eV below the conduction-band bottom. (−2/−3) lies 3.65 eV above the valence-band top and 2.35 eV below the conduction-band bottom. (−3/−4) lies 4.23 eV above the valence-band top and 1.77 eV below the conduction-band bottom.", "At a charge of −4, one O atom nearby moves 1.0 Å, and then has 1 Si at 1.76 Å and 1 Ge at 1.81 Å, while 6 other O atoms move 0.5 to 0.9 Å. At a charge of −3, with one unpaired electron and 83% of the atoms' spin on one O, one O atom nearby moves 1.0 Å, and then has 1 Si at 1.78 Å and 1 Ge at 1.83 Å, while 4 other O atoms move 0.5 to 0.9 Å. At a charge of −2, one O atom nearby moves 1.5 Å, and then has 1 O at 1.47 Å, while one other O atom moves 0.9 Å away from the site. At a charge of −1, with one unpaired electron and 91% of the atoms' spin on two O, one O atom nearby moves 1.5 Å, and then has 1 O at 1.33 Å, while one other O atom moves 0.8 Å away from the site. At a charge of 0, with two unpaired electrons and 72% of the atoms' spin on two O, one O atom nearby moves 1.6 Å, into the empty site, and then has 1 O at 1.30 Å.", "Formation energy, not settled: 5.08 eV with the Fermi level in mid-gap (3.10 eV at the valence-band top and −5.03 eV at the conduction-band bottom), under the conditions of growth that favour the defect most, with a chemical potential, counted from the element at 0 K, of −7.01 eV for Si, in equilibrium with O₂ gas at 1000 K and 1 bar, solid BaGe₄O₉ from the Materials Project and solid Ba₂Si₃O₈ from the Materials Project. Under the conditions that favour it least, it costs 3.70 eV more. Where the energy is below zero, the defect would form until it had moved the Fermi level.", "At a charge of −2 the defect can capture a hole from the valence-band top, which frees 3.00 eV. Its luminescence isn't settled, since its levels aren't, so these numbers are only for information. The atoms then move, by 3.5 amu^½ Å in mass-weighted distance, and give 1.48 eV to phonons, so the emission peaks at 1.52 eV. Of that relaxation, 0.40 eV is the correction for the cell's size, mostly for the ions' polarisation beyond it. The motion and its forces are only those within the cell. By the forces that set off that motion, the phonons' mean energy is 46 meV, and so the Huang–Rhys factor is 32. That makes the band 0.61 eV wide at half its height in the cold, and 0.73 eV at 300 K. The two states' parabolas cross 0.39 eV up, which is the classical barrier to capture without light. Any error in HSE06's gap passes into these energies.", "At a charge of +2 and −2 at least one starting structure didn't settle, or rearranged the whole cell, and is left out. At a charge of −2 or above, the vacancy's holes can bond the anions around it in many ways. So further starting structures brought those anions together, or moved one towards the empty site. The most promising new structures, if any, were also relaxed in r²SCAN, and count where it finds them clearly lower. A still lower one isn't ruled out."]}, "run_times": {"this_property": ["Our DFT code, r²SCAN single point (28 atoms, 48 k-points): 13 s on 4 vCPUs (AMD EPYC).", "Our DFT code, HSE06 single point with band energies (28 atoms, 18 k-points, bands at 1 k-point): 77 s on 16 vCPUs (AMD EPYC).", "Our DFT code, r²SCAN single point with band energies (28 atoms, 75 k-points, bands at 4 k-points): 19 s on 4 vCPUs (AMD EPYC).", "Our DFT code, r²SCAN DFPT Γ-point phonons, permittivity and Born charges with their ground state (28 atoms, 48 k-points, further k-points of its own for the field's response): 85 s on 16 vCPUs (AMD EPYC).", "pydefect, finite-size charge corrections, 47 runs: 2 to 4 s each on 4 vCPUs, summing to 2.3 min.", "Its runs, timed or not, include those on the perfect crystal, and any on an element, but not those behind its hull of competing phases."]}}